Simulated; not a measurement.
{"material": "amorphous Hf₀.₉Y₀.₁O₁.₉₅ on GaN", "family": "amorphous insulators on GaN and silicon carbide", "design": {"channel": "GaN", "host": "Hf", "guest": "Y", "share": 0.1, "nitrogen": 0}, "what": "band alignment of amorphous Hf₀.₉Y₀.₁O₁.₉₅ on GaN(0001)", "method": "The line-up is the mean of 10 stacks in r²SCAN, and the insulator's edges are the median of 6 vibrating cells in dielectric-dependent PBE0. All were quenched with the learned potential PET-MAD. The channel's edges are HSE06's, with spin–orbit coupling. The code is our DFT code, but for the channel's lattice and spin–orbit shift and the permittivity, which are VASP's. The interfaces are abrupt, with no interlayer. A stack has a gap if r²SCAN gives it over 0.3 eV at its one k-point. The others are averaged in, and the barriers are unsound if they are the majority. The optical permittivity is from r²SCAN in VASP.", "check_against_measurements": {"summary": "Barriers for holes were compared with 18 photoemission values from three groups, mostly of simple oxides on GaN. A change of insulator within one group's values was 0.63 eV off, against 1.03 eV for predicting no change, but among the metal oxides alone it was hardly better than predicting no change. Barriers for electrons failed the same check (1.6 eV off, no better than no change), and oxynitrides, the interface's own dipole and the other properties are unchecked.", "properties": {"barrier for holes": {"bar": "missed, with an error in a change of 0.63 eV, where 0.5 was allowed and predicting no change gives 1.03", "least_change_taken_as_resolved": "0.65 eV"}}, "failed": {"barrier for electrons": "an error in a change of 1.63 eV, against a bar of 0.50 and 1.60 for predicting no change"}}, "caveats": ["The hybrid's gaps of these glasses can miss those of real films by about 2 eV either way. Silica's is 9.9 eV against a measured 8.9 (Afanas'ev and Stesmans, 2000), and MgO's barriers on GaN are 2.3 eV for holes and 0.1 for electrons, against a measured 1.2 and 2.8 (Supardan and colleagues, 2019)."], "caution": "Some of these results are doubtful; see the notes after them.", "against_photoemission": "This very pair wasn't compared. In the check's HfO₂ on GaN, the barrier for holes is 0.31 eV above the median of 2 series of measurements (whose values span 1.3 eV). This design may miss by another amount.", "percent_of_stacks_with_a_gap": 100.0, "channel_gap_ev": 3.154, "values": {"electron_barrier_ev": 1.896, "hole_barrier_ev": 1.116, "insulator_gap_ev": 6.167, "density_g_cm3": 8.477, "optical_permittivity": 4.051}, "standard_errors_of_sampling": {"electron_barrier_ev": 0.121, "hole_barrier_ev": 0.122, "insulator_gap_ev": 0.06, "density_g_cm3": 0.125, "optical_permittivity": 0.063}, "definitions": "The barrier for holes is the channel's valence edge less the insulator's, and that for electrons is the insulator's conduction edge less the channel's. By our own rule, the glass's valence edge passes over one filled level for every 20 anions, which in oxides usually puts it 0.2 to 0.7 eV under the highest, and with nitrogen can put it further. Its conduction edge passes over up to as many empty levels that are spread over fewer than ten atoms.", "notes_on_the_results": {"known_limit": "Against 12 measured cases on GaN and SiC, ten of this method's conduction edges were within about 0.8 eV, as often high as low. MgO's was about 3 eV too low, and that of an oxide of Al and Ti 1.5 eV too high. So a change in the barrier for electrons between insulators was no better than predicting none. "}, "run_times": ["r²SCAN and HSE06 on the channel's crystal in our DFT code (4 atoms): 11 s on 16 vCPUs (Intel Xeon).", "melt, quench and vibrations of the glass with PET-MAD, 6 runs (106 atoms): 2,317 to 2,906 s each on 4 vCPUs (AMD EPYC).", "r²SCAN relaxation of the glass in our DFT code, 6 runs (106 atoms): 122 to 735 s each on 16 vCPUs (AMD EPYC, Intel Xeon).", "levels of the glass in our DFT code, once with HSE06 and twice with dielectric-dependent PBE0, 6 runs (106 atoms): 489 to 1,132 s each on 16 vCPUs (AMD EPYC, Intel Xeon).", "melt and quench of the insulator on the channel with PET-MAD, 10 runs (283 atoms): 680 to 2,618 s each on 16 vCPUs (AMD EPYC, Intel Xeon).", "r²SCAN relaxation of the stack in our DFT code, 10 runs (373 atoms): 371 to 1,405 s each on 16 vCPUs (AMD EPYC, Intel Xeon)."]}